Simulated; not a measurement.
{"formula": "MoCr3N", "space_group": "Pm-3m", "property": "magnetic ground state among collinear orders", "method": {"name": "r²SCAN", "program": "dft", "known_error": "On metals of V to Ni other than oxides and halides in our tests, it told rightly whether a magnet has a net moment or is an antiferromagnet in 82 of 96, made strong magnets' net moments 14% too large on average, and gave moments to 13 of 22 that have no magnetic order. Its competing phases and elements may have used any of our builds. Put on one zero, their energies agreed within 0.13 meV per atom in nine of ten, but about one magnetic run in fifty ended in another state."}, "notes": ["The moments are spins alone, and a site's is that within a sphere whose radius is about 0.4 of its atom's shortest bond.", "Plain r²SCAN's moments in the antiferromagnetic metals that we tested were about right where the measured ones are large, but 1 to 2 μB too high where those are about 2 μB or less. Plain r²SCAN also gives moments, small or large, to many metals that have no magnetic order."], "caution": "Some of these results are doubtful; see the notes after them.", "values": {"magnetic_order": "antiferromagnetic", "kind_of_order_is_decided_in_this_method": true, "net_moment_μB_per_formula_unit": 0.0, "site_moments_μB": {"Mo": [0.06, -0.06], "Cr": [1.47, -1.47]}, "list_of_orders": [{"order": "the ground state's order (spins opposed in half of the Cr–Cr pairs at 2.72 Å and all of the bridged Cr–Cr pairs at 3.84 Å)", "energy_meV_per_magnetic_atom": -32}, {"order": "Cr opposed to Mo (spins opposed in all of the Cr–Mo pairs at 2.72 Å, none of the Cr–Cr pairs at 2.72 Å and none of the bridged Cr–Cr pairs at 3.84 Å) (0.9 μB on Mo and 1.0 μB on Cr)", "energy_meV_per_magnetic_atom": 0}, {"order": "spins opposed in 2/3 of the Cr–Mo pairs at 2.72 Å, 2/3 of the Cr–Cr pairs at 2.72 Å and 1/3 of the bridged Cr–Cr pairs at 3.84 Å (0.4 μB on Mo)", "energy_meV_per_magnetic_atom": 27}]}, "structure": {"cell": {"a": 3.872}, "sites": [["Mo", "1a", 0, 0, 0], ["Cr", "3c", 0, 0.5, 0.5], ["N", "1b", 0.5, 0.5, 0.5]], "relaxed_in": "r²SCAN", "starting_structure": "a calculated one from the Alexandria database"}, "ground_state": {"method": "r²SCAN", "program": "dft", "energy_above_hull_meV_per_atom": 319}, "notes_on_the_results": {"notes": ["By their coarse meshes of k-points, the list's energies can be several meV off.", "Spins are opposed in half of the Cr–Cr pairs at 2.74 Å and in all at 3.87 Å. The spins form alternating (111) layers, 2.2 Å apart. The pairs that N bridges at over 140° are Cr–N–Cr at 3.87 Å (180°), all opposed.", "This is the lowest state found from 15 collinear starts. The list's distances and energies, per Cr, are from rougher runs with fewer k-points, on the structure relaxed from parallel spins. With the two compared states relaxed and with the full k-points, this state lies 39 meV per Cr below the state that parallel spins led to. Some spins of a parallel start turned over by themselves, so there is no relaxed parallel state to compare with. The list leaves out further states, from +36 up."]}}